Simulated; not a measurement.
{"material": "amorphous Al₀.₈Y₀.₂O₁.₅ on GaN", "family": "amorphous insulators on GaN and silicon carbide", "design": {"channel": "GaN", "host": "Al", "guest": "Y", "share": 0.2, "nitrogen": 0}, "what": "one periodic stack of amorphous Al₀.₈Y₀.₂O₁.₅ and GaN(0001), with two interfaces", "formula": "Al40Ga120Y10H18N120O84", "method": "Quenched from the melt with the learned potential PET-MAD, and partly relaxed in r²SCAN with the channel's inner planes held. The barriers use this stack's line-up, HSE06 edges for the channel, and dielectric-dependent PBE0 edges for the vibrating glass. The channel is two mirrored halves, whose backs are capped with hydrogen and face each other across a gap.", "check_against_measurements": {"summary": "Barriers for holes were compared with 18 photoemission values from three groups, mostly of simple oxides on GaN. A change of insulator within one group's values was 0.63 eV off, against 1.03 eV for predicting no change, but among the metal oxides alone it was hardly better than predicting no change. Barriers for electrons failed the same check (1.6 eV off, no better than no change), and oxynitrides, the interface's own dipole and the other properties are unchecked.", "properties": {"barrier for holes": {"bar": "missed, with an error in a change of 0.63 eV, where 0.5 was allowed and predicting no change gives 1.03", "least_change_taken_as_resolved": "0.65 eV"}}, "failed": {"barrier for electrons": "an error in a change of 1.63 eV, against a bar of 0.50 and 1.60 for predicting no change"}}, "known_limit": "Against 12 measured cases on GaN and SiC, ten of this method's conduction edges were within about 0.8 eV, as often high as low. MgO's was about 3 eV too low, and that of an oxide of Al and Ti 1.5 eV too high. So a change in the barrier for electrons between insulators was no better than predicting none.", "caveats": ["By our own rule, a cell is partly crystallised if its cations' strongest Bragg peak is over half a perfect crystal's. Glassy ones have 0.15 to 0.4 of it, and some lie between.", "The hybrid's gaps of these glasses can miss those of real films by about 2 eV either way. Silica's is 9.9 eV against a measured 8.9 (Afanas'ev and Stesmans, 2000), and MgO's barriers on GaN are 2.3 eV for holes and 0.1 for electrons, against a measured 1.2 and 2.8 (Supardan and colleagues, 2019)."], "against_photoemission": "This very pair wasn't compared. In the check's Al₂O₃ on GaN, the insulator's conduction edge over the channel's valence edge is 0.13 eV above the median of 3 series of measurements (whose values span 0.8 eV), and the barrier for holes is within 0.1 eV of the median of 2 series of measurements (whose values span 0.8 eV). This design may miss by another amount.", "quench_ps": 13.8, "partly_crystallised": false, "strongest_bragg_peak_of_the_cations": 0.253, "barriers_ev": {"electrons": 2.226, "holes": 1.512}, "r2scan_gap_at_one_k_point_ev": 2.288, "largest_force_left_ev_angstrom": 0.068, "structure_from_learned_potential": {"lattice_angstrom": [[9.567, 5.524, 0.0], [-9.567, 5.524, 0.0], [0.0, 0.0, 46.006]], "sites_fractional": [["Ga", 0.9922, 0.4925, 0.6106], ["Ga", 0.1719, 0.8309, 0.6106], ["Ga", 0.9991, 0.9894, 0.6106], ["Ga", 0.1637, 0.3248, 0.6067], ["Ga", 0.3273, 0.6575, 0.6081], ["Ga", 0.3365, 0.1625, 0.606], ["Ga", 0.4992, 0.4927, 0.6085], ["Ga", 0.6593, 0.8242, 0.6133], ["Ga", 0.5054, 0.994, 0.6089], ["Ga", 0.6622, 0.3273, 0.6108], ["Ga", 0.8256, 0.6556, 0.609], ["Ga", 0.8362, 0.1659, 0.6133], ["N", 0.16, 0.6604, 0.5963], ["N", 0.3364, 0.9929, 0.595], ["N", 0.1631, 0.1556, 0.5953], ["N", 0.3318, 0.4925, 0.5945], ["N", 0.4973, 0.8247, 0.5959], ["N", 0.5009, 0.3301, 0.5941], ["N", 0.6638, 0.6641, 0.5963], ["N", 0.8309, 0.993, 0.599], ["N", 0.6693, 0.1635, 0.5968], ["N", 0.8281, 0.4925, 0.5954], ["N", 0.9992, 0.824, 0.5972], ["N", 0.9991, 0.3302, 0.5959], ["Ga", 0.1652, 0.6657, 0.5537], ["Ga", 0.3338, 0.9982, 0.5529], ["Ga", 0.1657, 0.1648, 0.5528], ["Ga", 0.3336, 0.4992, 0.5527], ["Ga", 0.5003, 0.8322, 0.5534], ["Ga", 0.5012, 0.3337, 0.5525], ["Ga", 0.6663, 0.6672, 0.5537], ["Ga", 0.8326, 0.9991, 0.555], ["Ga", 0.6677, 0.167, 0.5541], ["Ga", 0.8326, 0.4988, 0.5534], ["Ga", 0.0003, 0.8321, 0.5539], ["Ga", 0.999, 0.333, 0.5535], ["N", 0.0, 0.5, 0.5395], ["N", 0.1667, 0.8333, 0.5395], ["N", 0.0, 0.0, 0.5395], ["N", 0.1667, 0.3333, 0.5395], ["N", 0.3333, 0.6667, 0.5395], ["N", 0.3333, 0.1667, 0.5395], ["N", 0.5, 0.5, 0.5395], ["N", 0.6667, 0.8333, 0.5395], ["N", 0.5, 0.0, 0.5395], ["N", 0.6667, 0.3333, 0.5395], ["N", 0.8333, 0.6667, 0.5395], ["N", 0.8333, 0.1667, 0.5395], ["Ga", 0.0, 0.5, 0.497], ["Ga", 0.1667, 0.8333, 0.497], ["Ga", 0.0, 0.0, 0.497], ["Ga", 0.1667, 0.3333, 0.497], ["Ga", 0.3333, 0.6667, 0.497], ["Ga", 0.3333, 0.1667, 0.497], ["Ga", 0.5, 0.5, 0.497], ["Ga", 0.6667, 0.8333, 0.497], ["Ga", 0.5, 0.0, 0.497], ["Ga", 0.6667, 0.3333, 0.497], ["Ga", 0.8333, 0.6667, 0.497], ["Ga", 0.8333, 0.1667, 0.497], ["N", 0.1667, 0.6667, 0.483], ["N", 0.3333, 1.0, 0.483], ["N", 0.1667, 0.1667, 0.483], ["N", 0.3333, 0.5, 0.483], ["N", 0.5, 0.8333, 0.483], ["N", 0.5, 0.3333, 0.483], ["N", 0.6667, 0.6667, 0.483], ["N", 0.8333, 1.0, 0.483], ["N", 0.6667, 0.1667, 0.483], ["N", 0.8333, 0.5, 0.483], ["N", 0.0, 0.8333, 0.483], ["N", 1.0, 0.3333, 0.483], ["Ga", 0.1667, 0.6667, 0.4405], ["Ga", 0.3333, 1.0, 0.4405], ["Ga", 0.1667, 0.1667, 0.4405], ["Ga", 0.3333, 0.5, 0.4405], ["Ga", 0.5, 0.8333, 0.4405], ["Ga", 0.5, 0.3333, 0.4405], ["Ga", 0.6667, 0.6667, 0.4405], ["Ga", 0.8333, 1.0, 0.4405], ["Ga", 0.6667, 0.1667, 0.4405], ["Ga", 0.8333, 0.5, 0.4405], ["Ga", 0.0, 0.8333, 0.4405], ["Ga", 1.0, 0.3333, 0.4405], ["N", 0.0, 0.5, 0.4266], ["N", 0.1667, 0.8333, 0.4266], ["N", 0.0, 0.0, 0.4266], ["N", 0.1667, 0.3333, 0.4266], ["N", 0.3333, 0.6667, 0.4266], ["N", 0.3333, 0.1667, 0.4266], ["N", 0.5, 0.5, 0.4266], ["N", 0.6667, 0.8333, 0.4266], ["N", 0.5, 0.0, 0.4266], ["N", 0.6667, 0.3333, 0.4266], ["N", 0.8333, 0.6667, 0.4266], ["N", 0.8333, 0.1667, 0.4266], ["Ga", 0.0, 0.5, 0.3841], ["Ga", 0.1667, 0.8333, 0.3841], ["Ga", 0.0, 0.0, 0.3841], ["Ga", 0.1667, 0.3333, 0.3841], ["Ga", 0.3333, 0.6667, 0.3841], ["Ga", 0.3333, 0.1667, 0.3841], ["Ga", 0.5, 0.5, 0.3841], ["Ga", 0.6667, 0.8333, 0.3841], ["Ga", 0.5, 0.0, 0.3841], ["Ga", 0.6667, 0.3333, 0.3841], ["Ga", 0.8333, 0.6667, 0.3841], ["Ga", 0.8333, 0.1667, 0.3841], ["N", 0.1667, 0.6667, 0.3701], ["N", 0.3333, 1.0, 0.3701], ["N", 0.1667, 0.1667, 0.3701], ["N", 0.3333, 0.5, 0.3701], ["N", 0.5, 0.8333, 0.3701], ["N", 0.5, 0.3333, 0.3701], ["N", 0.6667, 0.6667, 0.3701], ["N", 0.8333, 1.0, 0.3701], ["N", 0.6667, 0.1667, 0.3701], ["N", 0.8333, 0.5, 0.3701], ["N", 0.0, 0.8333, 0.3701], ["N", 1.0, 0.3333, 0.3701], ["H", 0.3333, 1.0, 0.348], ["H", 0.1667, 0.1667, 0.348], ["H", 0.3333, 0.5, 0.348], ["H", 0.5, 0.8333, 0.348], ["H", 0.6667, 0.6667, 0.348], ["H", 0.6667, 0.1667, 0.348], ["H", 0.8333, 0.5, 0.348], ["H", 0.0, 0.8333, 0.348], ["H", 1.0, 0.3333, 0.348], ["Ga", 0.005, 0.5026, 0.0], ["Ga", 0.1678, 0.8427, 0.0001], ["Ga", 0.9967, 0.0036, 0.0001], ["Ga", 0.1746, 0.3377, 0.0027], ["Ga", 0.3425, 0.6712, 0.9995], ["Ga", 0.3437, 0.1735, 0.9971], ["Ga", 0.5049, 0.5042, 0.0017], ["Ga", 0.6705, 0.8421, 0.998], ["Ga", 0.4976, 0.9999, 0.9997], ["Ga", 0.6772, 0.3427, 0.9988], ["Ga", 0.841, 0.6719, 0.0011], ["Ga", 0.8396, 0.1744, 0.0012], ["N", 0.1726, 0.6736, 0.0115], ["N", 0.3358, 0.0058, 0.014], ["N", 0.1721, 0.1674, 0.0123], ["N", 0.3386, 0.5053, 0.0155], ["N", 0.504, 0.8379, 0.0141], ["N", 0.5075, 0.337, 0.0136], ["N", 0.6731, 0.675, 0.0124], ["N", 0.8332, 0.0056, 0.0146], ["N", 0.6677, 0.1698, 0.0119], ["N", 0.8411, 0.5053, 0.0147], ["N", 0.0026, 0.84, 0.015], ["N", 0.0065, 0.3389, 0.015], ["Ga", 0.1677, 0.6678, 0.0556], ["Ga", 0.3338, 0.0012, 0.0562], ["Ga", 0.1679, 0.1659, 0.0558], ["Ga", 0.3342, 0.5012, 0.0572], ["Ga", 0.5009, 0.8341, 0.0562], ["Ga", 0.5007, 0.3329, 0.056], ["Ga", 0.6679, 0.6687, 0.0559], ["Ga", 0.833, 0.0001, 0.0565], ["Ga", 0.6664, 0.1671, 0.0557], ["Ga", 0.8341, 0.5004, 0.0567], ["Ga", 0.0007, 0.8343, 0.0568], ["Ga", 0.0006, 0.3341, 0.057], ["N", 0.0, 0.5, 0.0704], ["N", 0.1667, 0.8333, 0.0704], ["N", 0.0, 0.0, 0.0704], ["N", 0.1667, 0.3333, 0.0704], ["N", 0.3333, 0.6667, 0.0704], ["N", 0.3333, 0.1667, 0.0704], ["N", 0.5, 0.5, 0.0704], ["N", 0.6667, 0.8333, 0.0704], ["N", 0.5, 0.0, 0.0704], ["N", 0.6667, 0.3333, 0.0704], ["N", 0.8333, 0.6667, 0.0704], ["N", 0.8333, 0.1667, 0.0704], ["Ga", 0.0, 0.5, 0.1129], ["Ga", 0.1667, 0.8333, 0.1129], ["Ga", 0.0, 0.0, 0.1129], ["Ga", 0.1667, 0.3333, 0.1129], ["Ga", 0.3333, 0.6667, 0.1129], ["Ga", 0.3333, 0.1667, 0.1129], ["Ga", 0.5, 0.5, 0.1129], ["Ga", 0.6667, 0.8333, 0.1129], ["Ga", 0.5, 0.0, 0.1129], ["Ga", 0.6667, 0.3333, 0.1129], ["Ga", 0.8333, 0.6667, 0.1129], ["Ga", 0.8333, 0.1667, 0.1129], ["N", 0.1667, 0.6667, 0.1268], ["N", 0.3333, 1.0, 0.1268], ["N", 0.1667, 0.1667, 0.1268], ["N", 0.3333, 0.5, 0.1268], ["N", 0.5, 0.8333, 0.1268], ["N", 0.5, 0.3333, 0.1268], ["N", 0.6667, 0.6667, 0.1268], ["N", 0.8333, 1.0, 0.1268], ["N", 0.6667, 0.1667, 0.1268], ["N", 0.8333, 0.5, 0.1268], ["N", 0.0, 0.8333, 0.1268], ["N", 1.0, 0.3333, 0.1268], ["Ga", 0.1667, 0.6667, 0.1694], ["Ga", 0.3333, 1.0, 0.1694], ["Ga", 0.1667, 0.1667, 0.1694], ["Ga", 0.3333, 0.5, 0.1694], ["Ga", 0.5, 0.8333, 0.1694], ["Ga", 0.5, 0.3333, 0.1694], ["Ga", 0.6667, 0.6667, 0.1694], ["Ga", 0.8333, 1.0, 0.1694], ["Ga", 0.6667, 0.1667, 0.1694], ["Ga", 0.8333, 0.5, 0.1694], ["Ga", 0.0, 0.8333, 0.1694], ["Ga", 1.0, 0.3333, 0.1694], ["N", 0.0, 0.5, 0.1833], ["N", 0.1667, 0.8333, 0.1833], ["N", 0.0, 0.0, 0.1833], ["N", 0.1667, 0.3333, 0.1833], ["N", 0.3333, 0.6667, 0.1833], ["N", 0.3333, 0.1667, 0.1833], ["N", 0.5, 0.5, 0.1833], ["N", 0.6667, 0.8333, 0.1833], ["N", 0.5, 0.0, 0.1833], ["N", 0.6667, 0.3333, 0.1833], ["N", 0.8333, 0.6667, 0.1833], ["N", 0.8333, 0.1667, 0.1833], ["Ga", 0.0, 0.5, 0.2258], ["Ga", 0.1667, 0.8333, 0.2258], ["Ga", 0.0, 0.0, 0.2258], ["Ga", 0.1667, 0.3333, 0.2258], ["Ga", 0.3333, 0.6667, 0.2258], ["Ga", 0.3333, 0.1667, 0.2258], ["Ga", 0.5, 0.5, 0.2258], ["Ga", 0.6667, 0.8333, 0.2258], ["Ga", 0.5, 0.0, 0.2258], ["Ga", 0.6667, 0.3333, 0.2258], ["Ga", 0.8333, 0.6667, 0.2258], ["Ga", 0.8333, 0.1667, 0.2258], ["N", 0.1667, 0.6667, 0.2397], ["N", 0.3333, 1.0, 0.2397], ["N", 0.1667, 0.1667, 0.2397], ["N", 0.3333, 0.5, 0.2397], ["N", 0.5, 0.8333, 0.2397], ["N", 0.5, 0.3333, 0.2397], ["N", 0.6667, 0.6667, 0.2397], ["N", 0.8333, 1.0, 0.2397], ["N", 0.6667, 0.1667, 0.2397], ["N", 0.8333, 0.5, 0.2397], ["N", 0.0, 0.8333, 0.2397], ["N", 1.0, 0.3333, 0.2397], ["H", 0.3333, 1.0, 0.2619], ["H", 0.1667, 0.1667, 0.2619], ["H", 0.3333, 0.5, 0.2619], ["H", 0.5, 0.8333, 0.2619], ["H", 0.6667, 0.6667, 0.2619], ["H", 0.6667, 0.1667, 0.2619], ["H", 0.8333, 0.5, 0.2619], ["H", 0.0, 0.8333, 0.2619], ["H", 1.0, 0.3333, 0.2619], ["Al", 0.2543, 0.8298, 0.7898], ["O", 0.818, 0.3545, 0.698], ["O", 0.8771, 0.1944, 0.9613], ["O", 0.2858, 0.9847, 0.9056], ["Al", 0.911, 0.6826, 0.8921], ["Al", 0.5311, 0.8045, 0.8023], ["Al", 0.5095, 0.509, 0.8168], ["O", 0.4758, 0.477, 0.6484], ["O", 0.39, 0.3335, 0.8067], ["Al", 0.9374, 0.3323, 0.6748], ["O", 0.4369, 0.1144, 0.693], ["O", 0.8761, 0.0312, 0.746], ["O", 0.2396, 0.4202, 0.7644], ["O", 0.3757, 0.5245, 0.6953], ["O", 0.3241, 0.7237, 0.7637], ["Y", 0.6112, 0.3048, 0.8429], ["O", 0.3451, 0.9997, 0.7698], ["Al", 0.6119, 0.118, 0.894], ["Al", 0.5787, 0.9076, 0.6762], ["Al", 0.2065, 0.3593, 0.8895], ["O", 0.3631, 0.1206, 0.851], ["O", 0.2079, 0.1943, 0.8933], ["O", 0.3492, 0.773, 0.9142], ["O", 0.8124, 0.4155, 0.8174], ["O", 0.6728, 0.8798, 0.8273], ["O", 0.4027, 0.3269, 0.7421], ["O", 0.1831, 0.6438, 0.868], ["O", 0.8909, 0.6828, 0.9618], ["O", 0.5084, 0.9832, 0.6501], ["Al", 0.0143, 0.041, 0.8919], ["O", 0.9612, 0.9955, 0.8023], ["O", 0.3985, 0.4612, 0.91], ["O", 0.2251, 0.8326, 0.7196], ["O", 0.0806, 0.7142, 0.7766], ["Y", 0.3115, 0.8733, 0.8568], ["O", 0.8386, 0.8177, 0.6952], ["O", 0.8214, 0.256, 0.7618], ["O", 0.5876, 0.2573, 0.7446], ["O", 0.0238, 0.6391, 0.9146], ["O", 0.7482, 0.2539, 0.8733], ["Al", 0.6954, 0.7017, 0.768], ["O", 0.5225, 0.2234, 0.8976], ["O", 0.0967, 0.4425, 0.6936], ["O", 0.6345, 0.8274, 0.7697], ["O", 0.6149, 0.6027, 0.737], ["Al", 0.799, 0.2662, 0.7993], ["O", 0.8661, 0.1814, 0.8223], ["O", 0.6479, 0.0241, 0.9205], ["O", 0.1569, 0.4564, 0.9165], ["O", 0.4815, 0.4825, 0.9625], ["Al", 0.9887, 0.987, 0.765], ["O", 0.1867, 0.3637, 0.9625], ["O", 0.2893, 0.6089, 0.6465], ["O", 0.0196, 0.155, 0.6947], ["Al", 0.8781, 0.5354, 0.9417], ["O", 0.9513, 0.4759, 0.6505], ["O", 0.5505, 0.4818, 0.8532], ["O", 0.1577, 0.8917, 0.9605], ["O", 0.6502, 0.3457, 0.6502], ["O", 0.3867, 0.6675, 0.9601], ["Al", 0.8019, 0.4802, 0.6718], ["O", 0.3652, 0.1535, 0.6449], ["Y", 0.2067, 0.3564, 0.7181], ["Y", 0.1852, 0.6699, 0.6815], ["O", 0.5484, 0.9893, 0.7476], ["Al", 0.4914, 0.8469, 0.9396], ["Al", 0.3692, 0.0089, 0.6622], ["Al", 0.1673, 0.5026, 0.8474], ["O", 0.7173, 0.3904, 0.9596], ["Al", 0.5947, 0.4285, 0.7355], ["O", 0.1798, 0.8783, 0.8206], ["O", 0.6239, 0.8058, 0.6533], ["O", 0.7094, 0.9612, 0.7047], ["Al", 0.3816, 0.8422, 0.7336], ["Y", 0.1827, 0.0748, 0.8206], ["O", 0.2854, 0.2303, 0.6902], ["Al", 0.633, 0.8963, 0.8648], ["Y", 0.9869, 0.7251, 0.7362], ["O", 0.6108, 0.4344, 0.6955], ["O", 0.671, 0.5925, 0.7984], ["O", 0.021, 0.0337, 0.8539], ["Y", 0.9077, 0.6465, 0.8102], ["O", 0.3974, 0.8403, 0.8137], ["O", 0.4274, 0.8084, 0.6983], ["O", 0.5325, 0.981, 0.8681], ["Al", 0.4815, 0.2832, 0.6732], ["Al", 0.1814, 0.635, 0.9066], ["O", 0.9704, 0.6631, 0.6884], ["O", 0.4385, 0.9521, 0.9607], ["Al", 0.4797, 0.5606, 0.8767], ["Al", 0.8988, 0.9899, 0.7092], ["Al", 0.1336, 0.1538, 0.668], ["O", 0.6084, 0.1707, 0.8037], ["O", 0.8094, 0.6465, 0.6497], ["Al", 0.3376, 0.1411, 0.8876], ["O", 0.0543, 0.3361, 0.8663], ["Al", 0.9907, 0.853, 0.946], ["Al", 0.3473, 0.5014, 0.9454], ["O", 0.439, 0.6154, 0.8043], ["O", 0.6611, 0.8824, 0.9585], ["Al", 0.3216, 0.9987, 0.9433], ["O", 0.8087, 0.035, 0.8683], ["O", 0.2125, 0.851, 0.6513], ["O", 0.1813, 0.3103, 0.647], ["O", 0.5726, 0.7374, 0.8815], ["Al", 0.8666, 0.0127, 0.8303], ["O", 0.0346, 0.9762, 0.652], ["O", 0.7919, 0.5056, 0.7433], ["O", 0.7663, 0.5454, 0.9123], ["Al", 0.8063, 0.0369, 0.9398], ["Al", 0.2754, 0.5686, 0.7847], ["Al", 0.3217, 0.4777, 0.6595], ["O", 0.0546, 0.9634, 0.7282], ["Al", 0.3083, 0.3111, 0.7735], ["Al", 0.7746, 0.3406, 0.736], ["O", 0.9117, 0.6808, 0.8553], ["Al", 0.9421, 0.7931, 0.6699], ["O", 0.9547, 0.1279, 0.9157], ["O", 0.3086, 0.4813, 0.861], ["Y", 0.5588, 0.386, 0.9316], ["Al", 0.8757, 0.2173, 0.8605], ["Y", 0.6084, 0.6374, 0.6882], ["O", 0.3828, 0.1725, 0.957], ["Y", 0.2867, 0.0818, 0.729], ["Al", 0.5306, 0.1147, 0.7695], ["O", 0.8594, 0.1866, 0.652], ["O", 0.9926, 0.4752, 0.9591], ["O", 0.9681, 0.8648, 0.9076], ["O", 0.152, 0.5263, 0.8115], ["O", 0.1756, 0.1337, 0.7712], ["O", 0.879, 0.7918, 0.7671], ["Al", 0.0318, 0.3421, 0.9455], ["O", 0.941, 0.9661, 0.9615], ["Al", 0.6962, 0.9709, 0.7438]]}, "structure_after_r2scan": {"lattice_angstrom": [[9.567, 5.524, 0.0], [-9.567, 5.524, 0.0], [0.0, 0.0, 46.006]], "sites_fractional": [["Ga", 0.9924, 0.493, 0.6108], ["Ga", 0.1729, 0.832, 0.6108], ["Ga", 0.9997, 0.9904, 0.6109], ["Ga", 0.164, 0.3255, 0.607], ["Ga", 0.3272, 0.6579, 0.6084], ["Ga", 0.3372, 0.1633, 0.6064], ["Ga", 0.4991, 0.4933, 0.609], ["Ga", 0.6589, 0.8244, 0.6134], ["Ga", 0.5056, 0.9949, 0.6092], ["Ga", 0.6625, 0.3282, 0.6111], ["Ga", 0.8263, 0.6564, 0.6092], ["Ga", 0.8363, 0.1669, 0.6133], ["N", 0.1603, 0.661, 0.5965], ["N", 0.337, 0.994, 0.595], ["N", 0.1637, 0.1564, 0.5955], ["N", 0.332, 0.4933, 0.5947], ["N", 0.497, 0.8253, 0.596], ["N", 0.5012, 0.331, 0.5943], ["N", 0.664, 0.6643, 0.5964], ["N", 0.8313, 0.9936, 0.5991], ["N", 0.6692, 0.1643, 0.5969], ["N", 0.8285, 0.4933, 0.5956], ["N", 1.0, 0.8251, 0.5973], ["N", 0.9995, 0.3311, 0.5959], ["Ga", 0.1651, 0.6658, 0.5538], ["Ga", 0.334, 0.9984, 0.553], ["Ga", 0.1659, 0.1649, 0.553], ["Ga", 0.3336, 0.4994, 0.5529], ["Ga", 0.5002, 0.8324, 0.5537], ["Ga", 0.5013, 0.334, 0.5528], ["Ga", 0.6662, 0.6672, 0.5539], ["Ga", 0.8325, 0.9993, 0.5551], ["Ga", 0.6676, 0.1672, 0.5542], ["Ga", 0.8326, 0.4989, 0.5536], ["Ga", 0.0003, 0.8322, 0.554], ["Ga", 0.9991, 0.3332, 0.5537], ["N", 0.0, 0.5, 0.5395], ["N", 0.1667, 0.8333, 0.5395], ["N", 0.0, 0.0, 0.5395], ["N", 0.1667, 0.3333, 0.5395], ["N", 0.3333, 0.6667, 0.5395], ["N", 0.3333, 0.1667, 0.5395], ["N", 0.5, 0.5, 0.5395], ["N", 0.6667, 0.8333, 0.5395], ["N", 0.5, 0.0, 0.5395], ["N", 0.6667, 0.3333, 0.5395], ["N", 0.8333, 0.6667, 0.5395], ["N", 0.8333, 0.1667, 0.5395], ["Ga", 0.0, 0.5, 0.497], ["Ga", 0.1667, 0.8333, 0.497], ["Ga", 0.0, 0.0, 0.497], ["Ga", 0.1667, 0.3333, 0.497], ["Ga", 0.3333, 0.6667, 0.497], ["Ga", 0.3333, 0.1667, 0.497], ["Ga", 0.5, 0.5, 0.497], ["Ga", 0.6667, 0.8333, 0.497], ["Ga", 0.5, 0.0, 0.497], ["Ga", 0.6667, 0.3333, 0.497], ["Ga", 0.8333, 0.6667, 0.497], ["Ga", 0.8333, 0.1667, 0.497], ["N", 0.1667, 0.6667, 0.483], ["N", 0.3333, 1.0, 0.483], ["N", 0.1667, 0.1667, 0.483], ["N", 0.3333, 0.5, 0.483], ["N", 0.5, 0.8333, 0.483], ["N", 0.5, 0.3333, 0.483], ["N", 0.6667, 0.6667, 0.483], ["N", 0.8333, 1.0, 0.483], ["N", 0.6667, 0.1667, 0.483], ["N", 0.8333, 0.5, 0.483], ["N", 0.0, 0.8333, 0.483], ["N", 1.0, 0.3333, 0.483], ["Ga", 0.1667, 0.6667, 0.4405], ["Ga", 0.3333, 1.0, 0.4405], ["Ga", 0.1667, 0.1667, 0.4405], ["Ga", 0.3333, 0.5, 0.4405], ["Ga", 0.5, 0.8333, 0.4405], ["Ga", 0.5, 0.3333, 0.4405], ["Ga", 0.6667, 0.6667, 0.4405], ["Ga", 0.8333, 1.0, 0.4405], ["Ga", 0.6667, 0.1667, 0.4405], ["Ga", 0.8333, 0.5, 0.4405], ["Ga", 0.0, 0.8333, 0.4405], ["Ga", 1.0, 0.3333, 0.4405], ["N", 0.0, 0.5, 0.4266], ["N", 0.1667, 0.8333, 0.4266], ["N", 0.0, 0.0, 0.4266], ["N", 0.1667, 0.3333, 0.4266], ["N", 0.3333, 0.6667, 0.4266], ["N", 0.3333, 0.1667, 0.4266], ["N", 0.5, 0.5, 0.4266], ["N", 0.6667, 0.8333, 0.4266], ["N", 0.5, 0.0, 0.4266], ["N", 0.6667, 0.3333, 0.4266], ["N", 0.8333, 0.6667, 0.4266], ["N", 0.8333, 0.1667, 0.4266], ["Ga", 0.0, 0.5, 0.3841], ["Ga", 0.1667, 0.8333, 0.3841], ["Ga", 0.0, 0.0, 0.3841], ["Ga", 0.1667, 0.3333, 0.3841], ["Ga", 0.3333, 0.6667, 0.3841], ["Ga", 0.3333, 0.1667, 0.3841], ["Ga", 0.5, 0.5, 0.3841], ["Ga", 0.6667, 0.8333, 0.3841], ["Ga", 0.5, 0.0, 0.3841], ["Ga", 0.6667, 0.3333, 0.3841], ["Ga", 0.8333, 0.6667, 0.3841], ["Ga", 0.8333, 0.1667, 0.3841], ["N", 0.1667, 0.6667, 0.3701], ["N", 0.3333, 1.0, 0.3701], ["N", 0.1667, 0.1667, 0.3701], ["N", 0.3333, 0.5, 0.3701], ["N", 0.5, 0.8333, 0.3701], ["N", 0.5, 0.3333, 0.3701], ["N", 0.6667, 0.6667, 0.3701], ["N", 0.8333, 1.0, 0.3701], ["N", 0.6667, 0.1667, 0.3701], ["N", 0.8333, 0.5, 0.3701], ["N", 0.0, 0.8333, 0.3701], ["N", 1.0, 0.3333, 0.3701], ["H", 0.3333, 1.0, 0.348], ["H", 0.1667, 0.1667, 0.348], ["H", 0.3333, 0.5, 0.348], ["H", 0.5, 0.8333, 0.348], ["H", 0.6667, 0.6667, 0.348], ["H", 0.6667, 0.1667, 0.348], ["H", 0.8333, 0.5, 0.348], ["H", 0.0, 0.8333, 0.348], ["H", 1.0, 0.3333, 0.348], ["Ga", 0.0015, 0.5002, 0.9985], ["Ga", 0.1647, 0.8434, 1.0], ["Ga", 0.9935, 0.0044, 0.0001], ["Ga", 0.1708, 0.3379, 0.0023], ["Ga", 0.3393, 0.6716, 0.9993], ["Ga", 0.3412, 0.1742, 0.9974], ["Ga", 0.5003, 0.504, 0.0012], ["Ga", 0.6671, 0.8417, 0.9983], ["Ga", 0.4946, 0.0003, 0.9997], ["Ga", 0.6741, 0.3438, 0.9986], ["Ga", 0.8386, 0.6719, 0.0009], ["Ga", 0.8358, 0.1744, 0.0023], ["N", 0.1686, 0.673, 0.0109], ["N", 0.3329, 0.0058, 0.0141], ["N", 0.1694, 0.168, 0.0123], ["N", 0.3352, 0.5057, 0.0154], ["N", 0.501, 0.8381, 0.0141], ["N", 0.5051, 0.3383, 0.0136], ["N", 0.6701, 0.6742, 0.0123], ["N", 0.8302, 0.005, 0.015], ["N", 0.664, 0.1706, 0.0123], ["N", 0.84, 0.5059, 0.0144], ["N", 0.9998, 0.8407, 0.0149], ["N", 0.0042, 0.3396, 0.0151], ["Ga", 0.1668, 0.6673, 0.0552], ["Ga", 0.3333, 0.0011, 0.0562], ["Ga", 0.1675, 0.1661, 0.0557], ["Ga", 0.3337, 0.5012, 0.057], ["Ga", 0.5004, 0.834, 0.0562], ["Ga", 0.5005, 0.3332, 0.0559], ["Ga", 0.6674, 0.6684, 0.0557], ["Ga", 0.8326, 0.9999, 0.0567], ["Ga", 0.6654, 0.1671, 0.0558], ["Ga", 0.8343, 0.5005, 0.0564], ["Ga", 0.0001, 0.8344, 0.0567], ["Ga", 0.0007, 0.3347, 0.057], ["N", 0.0, 0.5, 0.0704], ["N", 0.1667, 0.8333, 0.0704], ["N", 0.0, 0.0, 0.0704], ["N", 0.1667, 0.3333, 0.0704], ["N", 0.3333, 0.6667, 0.0704], ["N", 0.3333, 0.1667, 0.0704], ["N", 0.5, 0.5, 0.0704], ["N", 0.6667, 0.8333, 0.0704], ["N", 0.5, 0.0, 0.0704], ["N", 0.6667, 0.3333, 0.0704], ["N", 0.8333, 0.6667, 0.0704], ["N", 0.8333, 0.1667, 0.0704], ["Ga", 0.0, 0.5, 0.1129], ["Ga", 0.1667, 0.8333, 0.1129], ["Ga", 0.0, 0.0, 0.1129], ["Ga", 0.1667, 0.3333, 0.1129], ["Ga", 0.3333, 0.6667, 0.1129], ["Ga", 0.3333, 0.1667, 0.1129], ["Ga", 0.5, 0.5, 0.1129], ["Ga", 0.6667, 0.8333, 0.1129], ["Ga", 0.5, 0.0, 0.1129], ["Ga", 0.6667, 0.3333, 0.1129], ["Ga", 0.8333, 0.6667, 0.1129], ["Ga", 0.8333, 0.1667, 0.1129], ["N", 0.1667, 0.6667, 0.1268], ["N", 0.3333, 1.0, 0.1268], ["N", 0.1667, 0.1667, 0.1268], ["N", 0.3333, 0.5, 0.1268], ["N", 0.5, 0.8333, 0.1268], ["N", 0.5, 0.3333, 0.1268], ["N", 0.6667, 0.6667, 0.1268], ["N", 0.8333, 1.0, 0.1268], ["N", 0.6667, 0.1667, 0.1268], ["N", 0.8333, 0.5, 0.1268], ["N", 0.0, 0.8333, 0.1268], ["N", 1.0, 0.3333, 0.1268], ["Ga", 0.1667, 0.6667, 0.1694], ["Ga", 0.3333, 1.0, 0.1694], ["Ga", 0.1667, 0.1667, 0.1694], ["Ga", 0.3333, 0.5, 0.1694], ["Ga", 0.5, 0.8333, 0.1694], ["Ga", 0.5, 0.3333, 0.1694], ["Ga", 0.6667, 0.6667, 0.1694], ["Ga", 0.8333, 1.0, 0.1694], ["Ga", 0.6667, 0.1667, 0.1694], ["Ga", 0.8333, 0.5, 0.1694], ["Ga", 0.0, 0.8333, 0.1694], ["Ga", 1.0, 0.3333, 0.1694], ["N", 0.0, 0.5, 0.1833], ["N", 0.1667, 0.8333, 0.1833], ["N", 0.0, 0.0, 0.1833], ["N", 0.1667, 0.3333, 0.1833], ["N", 0.3333, 0.6667, 0.1833], ["N", 0.3333, 0.1667, 0.1833], ["N", 0.5, 0.5, 0.1833], ["N", 0.6667, 0.8333, 0.1833], ["N", 0.5, 0.0, 0.1833], ["N", 0.6667, 0.3333, 0.1833], ["N", 0.8333, 0.6667, 0.1833], ["N", 0.8333, 0.1667, 0.1833], ["Ga", 0.0, 0.5, 0.2258], ["Ga", 0.1667, 0.8333, 0.2258], ["Ga", 0.0, 0.0, 0.2258], ["Ga", 0.1667, 0.3333, 0.2258], ["Ga", 0.3333, 0.6667, 0.2258], ["Ga", 0.3333, 0.1667, 0.2258], ["Ga", 0.5, 0.5, 0.2258], ["Ga", 0.6667, 0.8333, 0.2258], ["Ga", 0.5, 0.0, 0.2258], ["Ga", 0.6667, 0.3333, 0.2258], ["Ga", 0.8333, 0.6667, 0.2258], ["Ga", 0.8333, 0.1667, 0.2258], ["N", 0.1667, 0.6667, 0.2397], ["N", 0.3333, 1.0, 0.2397], ["N", 0.1667, 0.1667, 0.2397], ["N", 0.3333, 0.5, 0.2397], ["N", 0.5, 0.8333, 0.2397], ["N", 0.5, 0.3333, 0.2397], ["N", 0.6667, 0.6667, 0.2397], ["N", 0.8333, 1.0, 0.2397], ["N", 0.6667, 0.1667, 0.2397], ["N", 0.8333, 0.5, 0.2397], ["N", 0.0, 0.8333, 0.2397], ["N", 1.0, 0.3333, 0.2397], ["H", 0.3333, 1.0, 0.2619], ["H", 0.1667, 0.1667, 0.2619], ["H", 0.3333, 0.5, 0.2619], ["H", 0.5, 0.8333, 0.2619], ["H", 0.6667, 0.6667, 0.2619], ["H", 0.6667, 0.1667, 0.2619], ["H", 0.8333, 0.5, 0.2619], ["H", 0.0, 0.8333, 0.2619], ["H", 1.0, 0.3333, 0.2619], ["Al", 0.2557, 0.8324, 0.7906], ["O", 0.8209, 0.3585, 0.6985], ["O", 0.8673, 0.1914, 0.963], ["O", 0.2794, 0.9883, 0.9061], ["Al", 0.9073, 0.6911, 0.8924], ["Al", 0.5362, 0.81, 0.8044], ["Al", 0.5116, 0.5127, 0.8171], ["O", 0.4743, 0.477, 0.6488], ["O", 0.3967, 0.3372, 0.8066], ["Al", 0.9383, 0.3341, 0.675], ["O", 0.438, 0.1172, 0.6935], ["O", 0.8712, 0.0328, 0.7461], ["O", 0.2456, 0.4256, 0.765], ["O", 0.3758, 0.5251, 0.6958], ["O", 0.3206, 0.726, 0.7638], ["Y", 0.6068, 0.3049, 0.8434], ["O", 0.3462, 0.004, 0.7706], ["Al", 0.6097, 0.1227, 0.8953], ["Al", 0.5752, 0.905, 0.6763], ["Al", 0.2106, 0.3696, 0.8895], ["O", 0.3605, 0.1255, 0.8516], ["O", 0.2039, 0.2016, 0.8939], ["O", 0.3472, 0.78, 0.9137], ["O", 0.8109, 0.4195, 0.8195], ["O", 0.6782, 0.8892, 0.8294], ["O", 0.4045, 0.3275, 0.7423], ["O", 0.1795, 0.6492, 0.8683], ["O", 0.8899, 0.6872, 0.9617], ["O", 0.5101, 0.9852, 0.6504], ["Al", 0.0044, 0.055, 0.8915], ["O", 0.9607, 0.0005, 0.8024], ["O", 0.3978, 0.4665, 0.9097], ["O", 0.2255, 0.8398, 0.72], ["O", 0.0806, 0.72, 0.7774], ["Y", 0.3134, 0.8789, 0.8577], ["O", 0.839, 0.8192, 0.6952], ["O", 0.8368, 0.2773, 0.7636], ["O", 0.5935, 0.2622, 0.7454], ["O", 0.0223, 0.6484, 0.9148], ["O", 0.7478, 0.2587, 0.8752], ["Al", 0.6951, 0.7029, 0.7685], ["O", 0.5169, 0.2246, 0.8985], ["O", 0.0993, 0.4434, 0.6934], ["O", 0.6337, 0.8282, 0.7711], ["O", 0.6131, 0.6047, 0.7375], ["Al", 0.8025, 0.2742, 0.8006], ["O", 0.8649, 0.1859, 0.8242], ["O", 0.647, 0.0249, 0.9208], ["O", 0.1641, 0.4663, 0.917], ["O", 0.4708, 0.4829, 0.9622], ["Al", 0.9864, 0.9914, 0.7652], ["O", 0.1783, 0.3611, 0.9623], ["O", 0.2891, 0.6096, 0.6468], ["O", 0.0158, 0.156, 0.6949], ["Al", 0.8747, 0.5381, 0.9413], ["O", 0.9521, 0.4779, 0.6507], ["O", 0.5496, 0.4866, 0.8537], ["O", 0.1543, 0.8973, 0.9608], ["O", 0.6514, 0.3486, 0.6505], ["O", 0.3795, 0.6692, 0.9598], ["Al", 0.8025, 0.4819, 0.6721], ["O", 0.3693, 0.155, 0.6451], ["Y", 0.2076, 0.3583, 0.7189], ["Y", 0.185, 0.6716, 0.682], ["O", 0.5485, 0.9913, 0.7478], ["Al", 0.4873, 0.8484, 0.9396], ["Al", 0.3713, 0.0108, 0.6629], ["Al", 0.1669, 0.5101, 0.8477], ["O", 0.7119, 0.3963, 0.9598], ["Al", 0.5961, 0.4311, 0.7358], ["O", 0.1821, 0.8806, 0.8216], ["O", 0.6211, 0.8043, 0.6532], ["O", 0.7034, 0.9527, 0.705], ["Al", 0.3798, 0.8455, 0.7339], ["Y", 0.1823, 0.0752, 0.8203], ["O", 0.2835, 0.2306, 0.6904], ["Al", 0.639, 0.9054, 0.8669], ["Y", 0.9877, 0.7293, 0.737], ["O", 0.6108, 0.436, 0.6957], ["O", 0.6731, 0.5958, 0.7989], ["O", 0.026, 0.0466, 0.8538], ["Y", 0.9081, 0.6504, 0.8113], ["O", 0.3997, 0.8433, 0.8144], ["O", 0.4233, 0.8101, 0.6984], ["O", 0.5372, 0.9896, 0.8685], ["Al", 0.4814, 0.2851, 0.6736], ["Al", 0.1787, 0.6408, 0.9068], ["O", 0.9726, 0.6666, 0.6889], ["O", 0.4356, 0.9548, 0.9607], ["Al", 0.4808, 0.5681, 0.8769], ["Al", 0.8976, 0.9904, 0.7096], ["Al", 0.1305, 0.1551, 0.6687], ["O", 0.6116, 0.1742, 0.8039], ["O", 0.8117, 0.6481, 0.6498], ["Al", 0.3308, 0.1444, 0.8881], ["O", 0.0555, 0.3451, 0.8671], ["Al", 0.9878, 0.8584, 0.9457], ["Al", 0.3354, 0.5018, 0.9446], ["O", 0.4418, 0.6208, 0.8054], ["O", 0.6558, 0.8815, 0.959], ["Al", 0.3184, 0.0025, 0.9435], ["O", 0.8189, 0.0424, 0.8715], ["O", 0.2155, 0.8529, 0.6514], ["O", 0.1808, 0.3106, 0.6472], ["O", 0.5745, 0.7443, 0.8829], ["Al", 0.8717, 0.021, 0.8311], ["O", 0.0353, 0.9777, 0.6523], ["O", 0.7932, 0.5122, 0.7429], ["O", 0.7635, 0.5506, 0.9123], ["Al", 0.8025, 0.0376, 0.9415], ["Al", 0.2785, 0.5736, 0.7853], ["Al", 0.3203, 0.4781, 0.6601], ["O", 0.0525, 0.9679, 0.7285], ["Al", 0.3116, 0.3139, 0.7738], ["Al", 0.7801, 0.3481, 0.7369], ["O", 0.909, 0.6927, 0.8557], ["Al", 0.9422, 0.7942, 0.6703], ["O", 0.96, 0.1548, 0.9181], ["O", 0.3102, 0.4925, 0.861], ["Y", 0.5543, 0.3917, 0.9315], ["Al", 0.8769, 0.2257, 0.8621], ["Y", 0.6079, 0.639, 0.6887], ["O", 0.3809, 0.1752, 0.9576], ["Y", 0.285, 0.0833, 0.7294], ["Al", 0.5319, 0.1178, 0.7699], ["O", 0.8603, 0.1894, 0.6519], ["O", 0.9836, 0.4681, 0.9575], ["O", 0.9604, 0.8754, 0.9077], ["O", 0.1528, 0.5303, 0.8115], ["O", 0.1755, 0.1379, 0.7711], ["O", 0.8778, 0.7965, 0.767], ["Al", 0.0216, 0.3265, 0.9433], ["O", 0.936, 0.9708, 0.9612], ["Al", 0.6903, 0.9636, 0.744]]}, "definitions": "The barrier for holes is the channel's valence edge less the insulator's, and that for electrons is the insulator's conduction edge less the channel's. By our own rule, the glass's valence edge passes over one filled level for every 20 anions, which in oxides usually puts it 0.2 to 0.7 eV under the highest, and with nitrogen can put it further. Its conduction edge passes over up to as many empty levels that are spread over fewer than ten atoms.", "run_times": ["r²SCAN and HSE06 on the channel's crystal (4 atoms): 11 s on 16 vCPUs (Intel Xeon).", "melt, quench and vibrations of the glass with PET-MAD, 6 runs (115 atoms): 1,023 to 2,769 s each on 4 vCPUs (AMD EPYC, Intel Xeon).", "r²SCAN relaxation of the glass in the DFT code, 6 runs (115 atoms): 111 to 410 s each on 16 vCPUs (AMD EPYC, Intel Xeon).", "levels of the glass in the DFT code, once with HSE06 and twice with dielectric-dependent PBE0, 6 runs (115 atoms): 162 to 197 s each on 16 vCPUs (AMD EPYC).", "melt and quench of the insulator on the channel with PET-MAD, 10 runs (302 atoms): 783 to 1,766 s each on 16 vCPUs (AMD EPYC, Intel Xeon).", "r²SCAN relaxation of the stack in the DFT code, 10 runs (392 atoms): 323 to 1,390 s each on 16 vCPUs (AMD EPYC, Intel Xeon)."]}